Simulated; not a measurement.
{"formula": "Pt3Si", "space_group": "C2/m", "property": "phonon spectrum", "method": {"name": "harmonic phonons by finite displacements in r²SCAN", "program": "The DFT code for the forces and phonopy 4.13 for the interpolation, with our own scripts for the force constants and sums", "known_error": "In our tests on crystals that r²SCAN makes metals without moments, the entropy at 298 K was typically 2% from the measured one and at worst 13% too low (13 crystals), the highest optical frequency at Γ, without any longitudinal shift, typically 4% and at worst 14% (14), and the zone's boundary wasn't tested."}, "notes": ["The force constants are from frozen waves at 6 distinct wavevectors, on a superlattice that is at least 10 Å across.", "The electrons are smeared by 0.15 eV, which weakens any anomaly that comes from the Fermi surface.", "The sums over the modes are given whether or not the crystal survives to each temperature, and leave out anharmonicity, thermal expansion and the electrons' part.", "The k-points can move a metal's low modes far: in our tests a denser mesh raised one by half in one metal, and made a large imaginary one real in another.", "An instability that the Fermi surface causes between the calculated wavevectors could be missed, as could a weak one to a uniform strain.", "The Debye temperature is that of a Debye spectrum with the same mean frequency, and can lie far from the usual one, which rests on the sound waves.", "The dispersion's lines are in the reciprocal axes of the conventional cell, and run from Γ up to the wave that doubles the primitive cell. A point with * is interpolated, which is least sure for the lowest branches, and can make a real mode imaginary.", "Wavevectors q are in the reciprocal axes of the conventional cell. After ≡ comes the shortest equivalent one.", "The values leave out spin–orbit coupling."], "values": {"has_imaginary_modes": false, "highest_frequency_cm-1": 411, "optical_frequencies_at_gamma_cm-1": [68, 71, 78, 89, 93, 98, 102, 122, 124, 130, 138, 140, 152, 153, 173, 278, 287, 296, 304, 350, 380], "frequencies_at_zone_boundary_cm-1": {"q = (1/2, 1/2, 0)": [42, 53, 56, 62, 87, 95, 98, 99, 106, 112, 118, 120, 129, 129, 132, 137, 167, 168, 290, 291, 304, 316, 367, 371], "q = (1/2, 1/2, 1/2)": [42, 56, 63, 68, 83, 88, 97, 102, 110, 112, 115, 120, 124, 131, 142, 144, 168, 171, 273, 286, 319, 321, 378, 385], "q = (1, 0, 0) ≡ (0, 1, 0)": [46, 53, 68, 77, 80, 85, 88, 92, 100, 110, 114, 125, 137, 138, 145, 151, 160, 168, 278, 282, 316, 351, 352, 393], "q = (0, 0, 1/2)": [47, 62, 68, 76, 84, 87, 97, 104, 104, 110, 111, 124, 134, 140, 145, 150, 160, 163, 284, 288, 314, 315, 373, 393], "q = (1, 0, 1/2)": [69, 69, 77, 81, 85, 91, 93, 101, 101, 101, 108, 129, 132, 135, 136, 140, 146, 168, 281, 290, 304, 305, 362, 411]}, "dispersion_cm-1": {"(ζ, 0, 0)": {"ζ = 0": [0, 0, 0, 68, 71, 78, 89, 93, 98, 102, 122, 123, 130, 138, 140, 152, 153, 173, 278, 287, 296, 304, 350, 380], "ζ = 1/4*": [25, 30, 58, 67, 73, 78, 89, 97, 101, 102, 111, 126, 129, 139, 139, 148, 158, 170, 287, 290, 297, 303, 356, 376], "ζ = 1/2*": [48, 50, 66, 67, 84, 89, 93, 94, 106, 108, 118, 124, 127, 128, 136, 151, 163, 165, 284, 298, 303, 317, 365, 373], "ζ = 3/4*": [49, 56, 72, 75, 80, 84, 87, 89, 102, 114, 116, 124, 130, 137, 148, 151, 156, 168, 279, 288, 313, 341, 356, 387], "ζ = 1": [46, 53, 68, 77, 80, 85, 88, 92, 100, 110, 114, 125, 137, 138, 145, 151, 160, 168, 278, 282, 316, 351, 352, 393]}, "(0, ζ, 0)": {"ζ = 0": [0, 0, 0, 68, 71, 78, 89, 93, 98, 102, 122, 123, 130, 138, 140, 152, 153, 173, 278, 287, 296, 304, 350, 380], "ζ = 1/4*": [16, 21, 42, 69, 71, 77, 88, 92, 99, 105, 112, 126, 131, 133, 149, 152, 153, 173, 277, 287, 303, 308, 350, 382], "ζ = 1/2*": [30, 40, 66, 76, 77, 78, 85, 87, 100, 106, 110, 121, 130, 135, 152, 154, 157, 171, 276, 286, 309, 325, 351, 386], "ζ = 3/4*": [41, 53, 64, 78, 80, 84, 84, 95, 98, 109, 116, 119, 132, 136, 151, 152, 160, 169, 277, 284, 314, 344, 351, 391], "ζ = 1": [46, 53, 68, 77, 80, 85, 88, 92, 100, 110, 114, 125, 137, 138, 145, 151, 160, 168, 278, 282, 316, 351, 352, 393]}, "(0, 0, ζ)": {"ζ = 0": [0, 0, 0, 68, 71, 78, 89, 93, 98, 102, 122, 123, 130, 138, 140, 152, 153, 173, 278, 287, 296, 304, 350, 380], "ζ = 1/8*": [15, 22, 41, 71, 73, 76, 87, 90, 100, 105, 115, 124, 135, 140, 141, 152, 154, 172, 281, 287, 299, 304, 352, 382], "ζ = 1/4*": [29, 42, 71, 77, 78, 81, 84, 85, 105, 107, 113, 122, 131, 142, 147, 153, 154, 169, 286, 287, 305, 307, 359, 386], "ζ = 3/8*": [41, 58, 67, 78, 84, 84, 93, 98, 107, 108, 115, 115, 131, 144, 146, 151, 158, 165, 285, 288, 312, 313, 368, 391], "ζ = 1/2": [47, 62, 68, 76, 84, 87, 97, 104, 104, 110, 111, 124, 134, 140, 145, 150, 160, 163, 284, 288, 314, 315, 373, 393]}}, "density_of_states": {"bin_width_cm-1": 25, "percent_of_modes": [0, 3, 12, 18, 16, 14, 11, 0, 0, 0, 1, 8, 7, 1, 4, 4, 0]}, "mean_frequency_cm-1": 161, "mean_frequency_by_element_cm-1": {"Pt": 113, "Si": 307}, "debye_temperature_of_the_mean_frequency_K": 309, "widest_gap_cm-1": 99, "branch_groups": [{"branches": 18, "range_cm-1": [0, 173], "kinetic_energy_percent": {"Pt": 97}}, {"branches": 6, "range_cm-1": [272, 411], "kinetic_energy_percent": {"Si": 92}}], "zero_point_energy_meV_per_atom": 30.0, "vibrational_free_energy_meV_per_atom": {"50 K": 29, "100 K": 24, "200 K": 2, "298 K": -31, "600 K": -175, "1000 K": -425}, "vibrational_entropy_J_per_K_mol_atoms": {"50 K": 5.1, "100 K": 14.1, "200 K": 27.6, "298 K": 36.6, "600 K": 53.5, "1000 K": 66.1}, "isochoric_heat_capacity_J_per_K_mol_atoms": {"50 K": 9.4, "100 K": 16.6, "200 K": 21.8, "298 K": 23.4, "600 K": 24.5, "1000 K": 24.8}, "isochoric_specific_heat_at_298_K_J_per_g_K": 0.152, "mean_on_site_force_constant_N_per_m": {"Pt": 174, "Si": 165}, "rms_displacement_along_one_axis_at_298_K_Å": {"Pt": 0.073, "Si": 0.082}, "rms_displacement_along_one_axis_at_0_K_Å": {"Pt": 0.03, "Si": 0.048}, "rms_displacement_by_axis_at_298_K_Å": {"Pt": {"a": 0.073, "b": 0.072, "c": 0.072}, "Si": {"a": 0.075, "b": 0.085, "c": 0.076}}}, "structure": {"cell": {"a": 7.685, "b": 7.859, "c": 5.39, "beta": 132.98}, "sites": [["Pt", "4g", 0, 0.1827, 0], ["Pt", "4h", 0, 0.2741, 0.5], ["Pt", "4i", 0.2848, 0, 0.6418], ["Si", "4i", 0.2879, 0, 0.0794]], "relaxed_in": "r²SCAN", "starting_structure": "a calculated one from the Materials Project"}, "ground_state": {"method": "r²SCAN", "program": "dft", "energy_above_hull_meV_per_atom": 72, "magnetic_order": "none"}, "notes_on_the_results": {"notes": ["The zone's boundary is listed only where a wave doubles the cell. The softest mode there has 96% of its kinetic energy on Pt. Pt moves furthest."]}, "run_times": {"this_property": ["r²SCAN single point, 63 runs: from 13 s (8 atoms, 960 k-points) to 67 s (16 atoms, 480 k-points) on 16 vCPUs (AMD EPYC), summing to 47 min.", "phonopy, phonon spectrum and thermal properties from given force constants (8 atoms): 2 s on 4 vCPUs (Intel Xeon).", "phonopy, phonon density of states from given force constants (8 atoms): 1 s on 4 vCPUs (Intel Xeon).", "phonopy, phonon dispersion from given force constants (8 atoms): 1 s on 4 vCPUs (Intel Xeon).", "Together these used 13 vCPU-hours."]}}